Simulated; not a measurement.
{"formula": "CaCu3Mn4O12", "space_group": "Im-3", "property": "relaxed structure and formation energy", "method": {"name": "r²SCAN+U (U = 1.7 eV on Mn)", "program": "dft", "known_error": "On oxides and halides with a U in our tests, it missed measured formation enthalpies by 0.03 eV per atom and volumes by 1% on average. Its competing phases and elements may have used any of our builds. Put on one zero, their energies agreed within 0.13 meV per atom in nine of ten, but about one magnetic run in fifty ended in another state."}, "notes": ["A learned potential took the relaxation's first steps, and DFT finished it. No distortion of lower symmetry was looked for, except any that an order of spins or orbitals brings, so the crystal may be unstable against one.", "The hull is built from a list of measured and predicted phases of these elements, in the same method. Most of those were relaxed by a learned potential and then loosely by DFT, which in a few left the potential's cell as it was.", "The energies of the metals with a U, and of O₂, F₂ and Cl₂, each have a shift that is fitted to measured formation enthalpies.", "The formation energy is relative to fcc Ca, fcc Cu, Mn's fitted energy and O₂'s fitted energy.", "Our list of phases has no other structure of this formula, so none was compared.", "r²SCAN binds monovalent Cu in oxides too weakly against divalent Cu and the metal, by about 0.1 eV for each Cu atom in our test against measurement. So it makes Cu₂O unstable against CuO and Cu, though the real one is stable.", "r²SCAN+U can choose the wrong magnetic order, or give one to a crystal that really has none."], "caution": "Some of these results are doubtful; see the notes after them.", "values": {"formation_energy_eV_per_atom": -1.731, "energy_above_hull_meV_per_atom": 1, "band_gap_eV": 0.08, "gap_is_direct": false, "least_direct_gap_eV": 0.64, "density_g_per_cm3": 5.72, "volume_Å3_per_atom": 9.33, "magnetic_order": "ferrimagnetic", "kind_of_order_is_decided_in_this_method": true, "net_moment_μB_per_formula_unit": 9.0, "dimensions_of_bonding": 3, "is_polar": false, "nearest_neighbours_Å": {"Mn–O": 1.9, "Cu–O": 1.93, "Ca–O": 2.54}, "neighbours": {"Ca": "12 O at 2.54 Å [CaO₁₂ icosahedron]", "Cu": "8 O (4 at 1.93 and 4 at 2.70 Å) [CuO₄ square, angles 85 to 95°; 4 more O at 3.16 Å]", "Mn": "6 O at 1.90 Å [MnO₆ octahedron]", "O": "2 Mn at 1.90 Å, 2 Cu at 1.93 and 2.70 Å and 1 Ca at 2.54 Å"}, "shortest_distances_of_other_pairs_Å": {"Ca–Mn": 3.12, "Cu–Mn": 3.12, "Ca–Cu": 3.6, "Cu–Cu": 3.6, "Mn–Mn": 3.6}, "lowest_mixture_of_other_formulas": [{"formula": "MnO2", "space_group": "P4_2/mnm", "share_of_atoms": 0.375, "formation_energy_eV_per_atom": -1.836, "structure_is_from": "the Materials Project"}, {"formula": "Ca2Mn3O8", "space_group": "C2/m", "share_of_atoms": 0.325, "formation_energy_eV_per_atom": -2.432, "structure_is_from": "the Materials Project"}, {"formula": "CuO", "space_group": "C2/c", "share_of_atoms": 0.3, "formation_energy_eV_per_atom": -0.845, "structure_is_from": "the Materials Project"}], "energy_above_that_mixture_meV_per_atom": 1}, "measured": ["Measured at an unlisted temperature: a = 7.241 Å (Chenavas et al., Journal of Solid State Chemistry 14, 25, 1975; COD 1527229). The relaxed volume is 1.7% smaller. In the measured cell, the relaxed fractional coordinates put every atom within 0.02 Å of its measured place.", "The measured magnetic order is ferrimagnetic, from the total magnetisation, on a nearly stoichiometric sample (quoted by Weht and Pickett, arXiv:cond-mat/0011316, 2000).", "The measured Curie temperature is 355 K, by magnetisation, on a polycrystal (quoted by Weht and Pickett, arXiv:cond-mat/0011316, 2000).", "A real order can be non-collinear, or repeat over a longer distance than any of the few arrangements that are calculated.", "Measured: volume 9.49 Å³/atom (diffraction)."], "structure": {"cell": {"a": 7.2}, "sites": [["Ca", "2a", 0, 0, 0], ["Cu", "6b", 0, 0.5, 0.5], ["Mn", "8c", 0.25, 0.25, 0.25], ["O", "24g", 0, 0.1813, 0.302]], "relaxed_in": "r²SCAN+U (U = 1.7 eV on Mn)", "before_relaxation": {"source": "a calculated one from the Materials Project", "space_group": "C2/m", "cell": {"a": 10.475, "b": 7.277, "c": 7.388, "beta": 134.31}, "sites": [["Ca", "2a", 0, 0, 0], ["Cu", "2b", 0, 0.5, 0], ["Cu", "2c", 0, 0, 0.5], ["Cu", "2d", 0, 0.5, 0.5], ["Mn", "4e", 0.25, 0.25, 0], ["Mn", "4f", 0.25, 0.25, 0.5], ["O", "4i", 0.1681, 0, 0.8625], ["O", "4i", 0.1753, 0, 0.4821], ["O", "8j", 0.0092, 0.3094, 0.8387], ["O", "8j", 0.188, 0.3259, 0.6919]]}}, "notes_on_the_results": {"notes": ["The crystal's relaxation began in space group C2/m with 20 atoms in the primitive cell, and ended within 0.03 Å of the higher symmetry of space group Im-3.", "Through its 12 O, Ca shares faces with 8 Mn, edges with 6 Cu, and corners with 12 Cu. Through its 8 O, Cu shares edges with 2 Ca, 4 Cu and 8 Mn, and corners with 4 Ca. Through its 6 O, Mn shares faces with 2 Ca, edges with 6 Cu, and corners with 6 Mn (Mn–O–Mn 142°).", "The relaxed crystal is itself among the listed phases, one from the Materials Project, and the Materials Project or the COD lists a sample in its space group.", "Occupations of the d shells' natural orbitals, out of 1 for each spin, with U = 1.7 eV on Mn: Mn, majority 0.99 × 3, 0.48 × 2 and minority 0.31 × 2, 0.16, 0.14 × 2.", "The electrons with a U may settle in several states, and this is the lowest that a search found in this cell.", "The band gap runs from the top of the valence bands at H in the minority spin to the bottom of the conduction bands at Γ in the other. The least direct gap within one spin lies at Γ.", "The crystal has moments on Cu, which has no U, and in our tests on such compounds so narrow a gap in r²SCAN+U was typically a seventh of HSE06's."]}, "run_times": {"relaxation_and_ground_state": ["The learned potential PET-OMat, first guess at the structure, which DFT may not use (20 atoms): 12 s on 4 vCPUs (AMD EPYC).", "r²SCAN+U single point, 12 runs (20 atoms): from 12 s (3×3×3 k-mesh, spin-polarised, light settings) to 48 s (60 k-points, spin-polarised) on 4 vCPUs (AMD EPYC), summing to 4.9 min.", "r²SCAN+U single point, 13 runs (spin-polarised): from 15 s (20 atoms, 192 k-points, light settings) to 74 s (40 atoms, 96 k-points, light settings) on 16 vCPUs (AMD EPYC), summing to 7.2 min.", "r²SCAN+U search for the lowest filling of the orbitals, 2 runs (20 atoms, spin-polarised, light settings): 17 s (3×3×3 k-mesh) and 2.2 min (16 k-points) on 4 vCPUs (AMD EPYC).", "r²SCAN+U relaxation, 3 runs (spin-polarised): from 80 s (20 atoms, 192 k-points, 13 steps) to 1.8 min (20 atoms, 500 k-points, 6 steps) on 16 vCPUs (AMD EPYC), summing to 4.6 min.", "r²SCAN+U single point, 2 runs (20 atoms, 192 k-points, spin-polarised, light settings): 39 to 48 s each on 16 vCPUs (AMD EPYC).", "r²SCAN+U single point (20 atoms, 3×3×3 k-mesh, spin-polarised, light settings): 19 s on 4 vCPUs (AMD EPYC).", "r²SCAN+U relaxation (20 atoms, 192 k-points, spin-polarised, 10 steps): 4.8 min on 16 vCPUs (AMD EPYC).", "r²SCAN+U single point with band energies, 3 runs (20 atoms, 8×8×8 k-mesh, spin-polarised): from 13 s (bands at 14 k-points) to 23 s (bands at 91 k-points) on 16 vCPUs (AMD EPYC), summing to 49 s.", "Together these used 5.6 vCPU-hours."]}}